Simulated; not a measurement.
{"material": "amorphous Zn₇₁Sn₂₉ oxide", "family": "amorphous oxide semiconductors", "design": {"base": "Zn", "second": "Sn", "second_percent": 29, "third": null, "third_percent": 0, "fourth": null, "fourth_percent": 0}, "nominal_atomic_percent": {"O": 56.33, "Sn": 12.66, "Zn": 31.0}, "method": "One cell of this glass, which learned potentials quenched from the melt and DFT then relaxed. One cell's values scatter about the glass's. Springs kept the hot anions from pairing. So fast a quench leaves more disorder than a real glass has, and the composition may really crystallise or unmix. VASP then calculated the cells in r²SCAN+rVV10 at one k-point, without spin. A cell counts as relaxed if no force is over 0.15 eV/Å. A learned potential proposes how the ions follow a strain or a field, and directions in which it slides are pinned. That can leave one cell's modulus a fifth too high. The moduli are Voigt's averages, an upper bound. Neighbours are counted within 1.32 times the cation's usual distance to its three nearest anions, and their means are over the cations. The mean bond length averages each kind of bond's median. The formation energy is from the elements' crystals and molecules, whose runs had their own cutoff and k-meshes, with no correction. The electrons' responses are plain r²SCAN's. The spectrum is of independent electrons on a finer mesh, with the empty bands raised by HSE06's shift. Tauc's line is fitted where α is 30,000 to 200,000 per cm, and no gap is given where it ends well below the cells' lowest transitions. The index is at 633 nm, from ε∞ in a finite field, with that spectrum's dispersion.", "check_against_measurements": {"summary": "Against measurements on dense films and bulk glasses of oxides and oxynitrides, this method's mean error, and its root-mean-square error in a change, were: density 1% low and 5% (45 cases); Young's modulus 18% low and 21% (29 cases); index 1% high and 3% (34 cases); dielectric constant κ 3% low and 37% (76 cases); Tauc gap 13% low and 23% (31 cases, and 1 with no value). Over amorphous materials of all sorts, they were 1% high and 2% for 50 bond lengths, and 1% high and 13% for 53 coordination numbers. No formation energy or thermal conductivity was compared.", "properties": {"density": {"bar": "met", "least_change_taken_as_resolved": "12%"}, "Young's modulus": {"bar": "missed, with an error in a change of 21% (23% among films), against a bar of 11% and 64% for predicting no change", "least_change_taken_as_resolved": "26%"}, "refractive index": {"bar": "missed, with an error in a change of 4.1% among films, against a bar of 3.5% and 19% for predicting no change", "least_change_taken_as_resolved": "7%"}, "dielectric constant κ": {"bar": "missed, with an error in a change of 37% (45% among films), against a bar of 15% and 90% for predicting no change", "least_change_taken_as_resolved": "57%"}, "mean bond length": {"bar": "missed, with an error in a change of 2.7% among films, against a bar of 2% and 22% for predicting no change", "least_change_taken_as_resolved": "4%"}, "mean coordination number": {"bar": "missed, with an error in a change of 13% (15% among films), against a bar of 10% and 69% for predicting no change", "least_change_taken_as_resolved": "17%"}}}, "atoms_in_the_cell": {"O": 57, "Sn": 13, "Zn": 31}, "density_g_per_cm3": 6.142, "youngs_modulus_gpa": 100.882, "mean_coordination": 4.636, "mean_bond_length_angstrom": 2.012, "formation_energy_ev_per_atom": -1.64, "bulk_modulus_gpa": 117.768, "shear_modulus_gpa": 37.165, "failures": [], "structure_from_the_learned_potential": {"cubic_cell_side_angstrom": 10.676, "positions_angstrom": {"O": [[1.222, 5.316, 9.45], [6.324, 0.685, 9.776], [0.07, 6.459, 1.236], [2.28, 2.705, 8.467], [6.386, 3.227, 10.098], [3.986, 8.222, 9.378], [6.885, 9.649, 2.232], [5.347, 0.863, 4.655], [0.524, 0.323, 8.447], [0.944, 5.181, 4.295], [6.727, 8.797, 10.349], [8.101, 4.439, 1.657], [3.746, 0.3, 10.153], [7.949, 7.227, 2.238], [7.858, 9.5, 5.09], [4.393, 8.852, 1.983], [10.032, 7.733, 4.395], [8.73, 4.772, 4.514], [3.412, 0.878, 2.284], [7.948, 1.472, 6.526], [4.215, 4.79, 8.804], [1.348, 7.77, 6.599], [5.648, 6.209, 2.543], [2.14, 4.546, 6.539], [0.752, 3.83, 1.384], [8.698, 1.385, 1.047], [2.752, 5.949, 1.171], [5.753, 6.336, 10.605], [6.335, 3.66, 3.543], [2.268, 9.461, 4.285], [5.94, 9.561, 7.323], [3.062, 10.403, 7.221], [6.91, 6.856, 7.966], [7.487, 3.851, 7.427], [2.987, 2.101, 5.556], [8.787, 1.158, 8.879], [1.214, 8.143, 9.281], [3.162, 3.638, 3.255], [9.942, 9.951, 2.823], [10.074, 5.616, 7.154], [5.134, 1.97, 7.661], [0.003, 0.027, 5.663], [9.011, 8.606, 7.588], [9.357, 9.253, 10.65], [0.984, 1.127, 0.532], [3.46, 3.086, 0.532], [4.833, 4.124, 5.755], [3.532, 6.519, 4.221], [6.78, 6.826, 5.079], [0.916, 2.055, 3.569], [8.433, 1.852, 3.952], [4.111, 6.969, 6.942], [8.708, 6.048, 9.991], [10.546, 2.833, 6.337], [9.87, 3.508, 9.417], [1.515, 8.912, 1.497], [5.895, 1.66, 1.861]], "Sn": [[3.74, 3.456, 7.341], [9.867, 1.088, 7.175], [7.346, 5.58, 3.39], [7.059, 2.159, 8.426], [10.343, 4.902, 0.035], [4.651, 2.74, 4.286], [7.657, 2.559, 2.254], [4.992, 6.636, 8.729], [1.425, 3.363, 5.001], [6.068, 7.866, 1.362], [4.964, 1.865, 0.089], [7.209, 8.281, 6.489], [2.042, 2.296, 1.831]], "Zn": [[0.738, 8.75, 3.394], [2.774, 8.541, 7.796], [3.496, 8.278, 3.572], [1.235, 5.445, 2.45], [1.856, 7.432, 0.272], [10.404, 8.742, 6.026], [8.087, 7.912, 9.301], [10.055, 5.991, 5.232], [5.036, 6.083, 5.481], [2.986, 10.057, 1.053], [10.452, 9.361, 9.033], [2.382, 0.815, 8.8], [2.894, 4.677, 10.278], [0.053, 10.229, 1.1], [9.34, 7.644, 0.995], [10.025, 1.796, 10.313], [5.224, 10.644, 2.753], [8.431, 5.323, 8.083], [3.918, 5.415, 2.596], [10.11, 0.854, 3.856], [8.419, 8.843, 3.386], [8.33, 3.333, 5.7], [0.668, 3.903, 7.996], [7.04, 4.934, 0.051], [0.62, 6.721, 8.125], [5.265, 9.735, 9.248], [2.314, 6.365, 5.724], [7.652, 10.479, 0.467], [4.818, 0.302, 6.622], [7.27, 0.602, 4.939], [2.104, 0.136, 5.579]]}}, "structure_relaxed_by_dft": {"cubic_cell_side_angstrom": 10.661, "positions_angstrom": {"O": [[1.198, 5.313, 9.442], [6.325, 0.683, 9.752], [0.081, 6.458, 1.241], [2.273, 2.706, 8.475], [6.396, 3.23, 10.076], [3.954, 8.194, 9.399], [6.878, 9.638, 2.231], [5.329, 0.855, 4.656], [0.524, 0.339, 8.441], [0.946, 5.184, 4.296], [6.709, 8.787, 10.336], [8.119, 4.434, 1.643], [3.747, 0.3, 10.148], [7.943, 7.213, 2.227], [7.825, 9.478, 5.076], [4.386, 8.844, 1.97], [10.01, 7.719, 4.378], [8.734, 4.749, 4.488], [3.399, 0.88, 2.32], [7.927, 1.454, 6.517], [4.212, 4.778, 8.797], [1.341, 7.743, 6.594], [5.643, 6.208, 2.556], [2.131, 4.54, 6.54], [0.762, 3.839, 1.394], [8.707, 1.381, 1.044], [2.765, 5.947, 1.168], [5.745, 6.325, 10.599], [6.318, 3.654, 3.52], [2.252, 9.434, 4.296], [5.927, 9.531, 7.323], [3.058, 10.382, 7.216], [6.901, 6.844, 7.964], [7.474, 3.841, 7.4], [2.971, 2.094, 5.553], [8.775, 1.152, 8.869], [1.21, 8.144, 9.266], [3.155, 3.637, 3.254], [9.926, 9.931, 2.809], [10.049, 5.602, 7.146], [5.119, 1.965, 7.664], [10.661, 0.026, 5.649], [9.004, 8.602, 7.571], [9.337, 9.252, 10.628], [1.007, 1.122, 0.525], [3.467, 3.085, 0.541], [4.828, 4.11, 5.747], [3.526, 6.507, 4.21], [6.784, 6.796, 5.082], [0.906, 2.058, 3.561], [8.415, 1.856, 3.945], [4.11, 6.968, 6.939], [8.701, 6.053, 9.975], [10.521, 2.829, 6.326], [9.84, 3.505, 9.413], [1.517, 8.891, 1.497], [5.892, 1.652, 1.838]], "Sn": [[3.731, 3.451, 7.336], [9.849, 1.082, 7.16], [7.345, 5.573, 3.383], [7.054, 2.152, 8.403], [10.308, 4.896, 0.058], [4.639, 2.729, 4.276], [7.65, 2.556, 2.235], [4.982, 6.626, 8.727], [1.413, 3.361, 4.999], [6.061, 7.854, 1.362], [4.967, 1.874, 0.065], [7.206, 8.262, 6.484], [2.044, 2.301, 1.835]], "Zn": [[0.736, 8.721, 3.371], [2.767, 8.521, 7.784], [3.479, 8.266, 3.548], [1.246, 5.474, 2.456], [1.906, 7.433, 0.25], [10.409, 8.729, 6.006], [8.081, 7.904, 9.298], [10.027, 5.984, 5.231], [5.021, 6.073, 5.472], [2.98, 10.054, 1.061], [10.433, 9.351, 9.007], [2.379, 0.81, 8.801], [2.87, 4.66, 10.259], [0.057, 10.223, 1.092], [9.354, 7.659, 1.011], [10.032, 1.786, 10.286], [5.214, 10.628, 2.747], [8.397, 5.321, 8.066], [3.927, 5.391, 2.587], [10.089, 0.852, 3.842], [8.403, 8.832, 3.377], [8.322, 3.317, 5.68], [0.654, 3.902, 7.992], [7.042, 4.937, 0.042], [0.607, 6.712, 8.122], [5.241, 9.718, 9.245], [2.287, 6.351, 5.688], [7.648, 10.469, 0.455], [4.813, 0.285, 6.614], [7.252, 0.599, 4.921], [2.099, 0.144, 5.57]]}}, "run_times": ["melt and quench on the learned potential PET-MAD-S 1.6 (with VASP's single points, to correct its pressure), 6 runs (101 to 103 atoms): 2,387 to 4,926 s each on 16 vCPUs (AMD EPYC, Intel Xeon).", "r²SCAN+rVV10 relaxation in VASP, 6 runs (101 to 103 atoms): 610 to 1,756 s each on 16 vCPUs (AMD EPYC, Intel Xeon).", "r²SCAN response to a field in VASP, 4 runs (101 to 103 atoms): 2,208 to 4,253 s each on 16 vCPUs (AMD EPYC).", "r²SCAN+rVV10 force constants in VASP, 4 runs (101 to 103 atoms): 1,520 to 2,725 s each on 16 vCPUs (AMD EPYC).", "r²SCAN+rVV10 elastic constants in VASP, 6 runs (101 to 103 atoms): 2,498 to 8,448 s each on 16 vCPUs (AMD EPYC, Intel Xeon).", "HSE06 levels in VASP, 4 runs (101 to 103 atoms): 300 to 486 s each on 16 vCPUs (AMD EPYC, Intel Xeon).", "r²SCAN optical spectrum in VASP, 4 runs (101 to 103 atoms): 1,270 to 2,355 s each on 16 vCPUs (AMD EPYC, Intel Xeon)."]}